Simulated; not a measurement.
{"material": "Sr2GeN2", "space_group": "Cmce (64)", "method": "Plane-wave PAW DFT in our DFT code, on a perfect, fully ordered crystal, which may really be disordered, or stable only at another pressure or temperature. The main method, r²SCAN, relaxed it at 0 K within its space group, and searched its primitive cell for a lower electronic or magnetic state. Its Fermi surface is in r²SCAN, PBEsol, LAK (the meta-GGA of Lebeda, Aschebrock and Kümmel), HSE06 and r²SCAN with spin–orbit coupling, all from that structure and any moments, with no further search. Spin–orbit coupling is left out unless it's named. The interpolated bands were cut into sheets at a row of energies, for a thermal mean at 295 K, and Chambers's formula was summed over the electrons' semiclassical orbits on them, without magnetic breakdown. Except in any section on phonons, the scattering isn't calculated. Every state is assumed to have either the same mean free path λ or the same relaxation time, whose size then cancels from the weak-field Hall coefficient. The Hall tensors for assumed scattering in r²SCAN, PBEsol, LAK, HSE06 and r²SCAN with spin–orbit coupling, at 295 and 0 K, and any bands' parts of them, come instead from further runs, in which our own code summed the weak-field limit of Chambers's formula over the sheets' triangles, with no orbits. Those sheets were cut at the usual accuracy.", "definitions": "The Hall tensor R is that of E = (R B) × J, and is negative for electrons. Its mean is a third of its trace. The Hall density is 1/|eR|, from that mean, and counts the carriers only for a single round pocket. ρλ is the resistivity times an equal path, and its mean is that of the mean conductivity. The Hall mobility is the size of the mean R over the mean resistivity, so in an anisotropic metal it mixes directions. It's left out where the anisotropy is extreme, or puts it above the mobility for every choice of axes. The ballistic conductance is per area of the named plane. x lies along a, y in the plane of a and b, and z at right angles to both.", "tests": "Our tests, as shares of a Hall tensor's largest component (or of 0.5e-10 m³/C, if that is more), for assumed scattering: in the main method, finer meshes and sheets moved about 4,000 metals' tensors at 0 K by a median 0.3%, about one in 100 by over 10%, and the worst by 56%. Our own sum over the triangles stands in for the orbits where the usual sheets failed, where ρλ differs over tenfold between directions, or where the tensors at 0 and 295 K lie very far apart. In PBEsol, VASP with BoltzTraP2 repeated 131 cells of up to 8 atoms within a median 2.5% for equal paths and 5% for equal times, though a tenth were over about 20% off, and the worst 73%. The finer settings moved the mean transverse magnetoresistance at 100 T nm by a median 0.3% of itself and up to 20%, where it's over 0.001%. HSE06's k-mesh is twice as coarse as the others', and neither it nor the phonons' meshes were tested.", "lab_check": "Our Hall coefficients missed their lab check, which was fixed beforehand for equal paths. In 15 nonmagnetic compounds at room temperature, two of them silicides and none an aluminide, the main method's differed from the measured ones by a median 59%, with one sign wrong, and 5 of 14 elements' signs were wrong too. For equal times the compounds' differed by 57%, with no sign wrong. With the phonons' own scattering they differed by 39%, with no sign wrong, in the 14 that gave a value. Most of the measurements are of films or were read off figures, and three doubtful ones were left out. Other studies of three of our worst misses, which we looked for only afterwards, differ from those used by up to tenfold and lie nearer to ours, so these figures may overstate our errors up to twofold.", "doubts": ["Some of these results are doubtful; see the notes after them."], "with_the_phonons'_scattering": "Its phonons weren't calculated, so its stability is unchecked too.", "Hall_coefficient_at_295_K_for_assumed_scattering_1e-10_m3_C": {"r²SCAN": {"equal_mean_free_paths": {"field along a": 225.0, "field along b": -21.7, "field along c": -280.0, "mean": -25.7}, "equal_relaxation_times": {"field along a": 265.0, "field along b": 31.0, "field along c": -144.0, "mean": 50.4}}, "PBEsol": {"equal_mean_free_paths": {"field along a": 110.0, "field along b": 34.6, "field along c": -435.0, "mean": -96.8}, "equal_relaxation_times": {"field along a": 146.0, "field along b": 46.9, "field along c": -324.0, "mean": -44.0}}, "LAK": {"equal_mean_free_paths": {"field along a": 256.0, "field along b": -42.4, "field along c": -223.0, "mean": -3.14}, "equal_relaxation_times": {"field along a": 297.0, "field along b": 34.7, "field along c": -92.7, "mean": 79.6}}, "HSE06": {"equal_mean_free_paths": {"field along a": 518.0, "field along b": -186.0, "field along c": -23.1, "mean": 103.0}, "equal_relaxation_times": {"field along a": 789.0, "field along b": 210.0, "field along c": 572.0, "mean": 524.0}}, "r²SCAN with spin–orbit coupling": {"equal_mean_free_paths": {"field along a": 230.0, "field along b": -20.8, "field along c": -279.0, "mean": -23.3}, "equal_relaxation_times": {"field along a": 269.0, "field along b": 32.7, "field along c": -130.0, "mean": 57.3}}}, "its_mean_for_equal_paths": {"sign": "The methods disagree on its sign.", "range_across_methods_1e-10_m3_C": 200.0, "as_percent_of_their_mean_size": 400.0, "equal_times_give_the_opposite_sign_in": ["r²SCAN", "LAK", "r²SCAN with spin–orbit coupling"]}, "from_that_mean": {"PBEsol": {"sign": "as of electrons", "Hall_density_1e22_per_cm3": 0.0645, "Hall_density_per_atom": 0.0121, "Hall_mobility_for_each_nm_of_path_cm2_V_s": 3.06}, "HSE06": {"sign": "as of holes", "Hall_density_1e22_per_cm3": 0.0607, "Hall_density_per_atom": 0.0114, "Hall_mobility_for_each_nm_of_path_cm2_V_s": 1.53}}, "by_band_in_r²SCAN_for_equal_paths": {"about": "The bands near the Fermi level, upwards in energy, but for those with next to no part. Two that a screw axis sticks together on a face of the zone count as one.", "bands": [{"percent_of_the_conductivity": 49.5, "part_of_the_mean_Hall_coefficient_1e-10_m3_C": 512.0}, {"percent_of_the_conductivity": 50.5, "part_of_the_mean_Hall_coefficient_1e-10_m3_C": -538.0}]}, "magnetoresistance": {"about": "The rise of the resistivity in a field, in % and to no finer than 0.001, for equal paths. It depends only on the field times the path. A mean is over fields and currents along x, y and z. These values have no lab check.", "transverse_mean": {"r²SCAN": {"100 T nm": 11.0, "1000 T nm": 220.0}, "PBEsol": {"100 T nm": 11.0, "1000 T nm": 220.0}, "LAK": {"100 T nm": 10.0, "1000 T nm": 220.0}, "HSE06": {"100 T nm": 9.6, "1000 T nm": 240.0}, "r²SCAN with spin–orbit coupling": {"100 T nm": 10.0, "1000 T nm": 220.0}}, "longitudinal_mean": {"r²SCAN": {"100 T nm": 6.0, "1000 T nm": 41.0}, "PBEsol": {"100 T nm": 5.9, "1000 T nm": 44.0}, "LAK": {"100 T nm": 6.1, "1000 T nm": 41.0}, "HSE06": {"100 T nm": 5.1, "1000 T nm": 20.0}, "r²SCAN with spin–orbit coupling": {"100 T nm": 5.9, "1000 T nm": 41.0}}, "in_r²SCAN_at_100_T_nm": {"field along x": {"current along x": 2.3, "current along y": 3.2, "current along z": 2.9}, "field along y": {"current along x": 12.0, "current along y": 11.0, "current along z": 17.0}, "field along z": {"current along x": 11.0, "current along y": 18.0, "current along z": 4.9}}}, "Fermi_surface": {"r²SCAN": {"rho_lambda_1e-16_ohm_m2": {"along a": 166.0, "along b": 1560.0, "along c": 403.0, "mean": 328.0}, "mean_speed_1e5_m_s": 3.16, "ballistic_conductance_1e15_S_m2": {"(001)": 0.0192, "(100)": 0.035, "(010)": 0.00874, "(110)": 0.0319, "(101)": 0.0331, "(011)": 0.0153, "(111)": 0.0306}}, "PBEsol": {"rho_lambda_1e-16_ohm_m2": {"along a": 176.0, "along b": 1320.0, "along c": 328.0, "mean": 316.0}, "mean_speed_1e5_m_s": 3.06, "ballistic_conductance_1e15_S_m2": {"(001)": 0.0223, "(100)": 0.0341, "(010)": 0.00973, "(110)": 0.0312, "(101)": 0.0328, "(011)": 0.0176, "(111)": 0.0303}}, "LAK": {"rho_lambda_1e-16_ohm_m2": {"along a": 160.0, "along b": 1600.0, "along c": 425.0, "mean": 325.0}, "mean_speed_1e5_m_s": 3.24, "ballistic_conductance_1e15_S_m2": {"(001)": 0.0187, "(100)": 0.036, "(010)": 0.00861, "(110)": 0.0328, "(101)": 0.034, "(011)": 0.0149, "(111)": 0.0313}}, "HSE06": {"rho_lambda_1e-16_ohm_m2": {"along a": 329.0, "along b": 3070.0, "along c": 911.0, "mean": 673.0}, "mean_speed_1e5_m_s": 2.86, "ballistic_conductance_1e15_S_m2": {"(001)": 0.00882, "(100)": 0.0175, "(010)": 0.00473, "(110)": 0.0159, "(101)": 0.0165, "(011)": 0.0071, "(111)": 0.0152}}, "r²SCAN with spin–orbit coupling": {"rho_lambda_1e-16_ohm_m2": {"along a": 167.0, "along b": 1570.0, "along c": 405.0, "mean": 330.0}, "mean_speed_1e5_m_s": 3.15, "ballistic_conductance_1e15_S_m2": {"(001)": 0.0192, "(100)": 0.0348, "(010)": 0.00869, "(110)": 0.0317, "(101)": 0.0329, "(011)": 0.0152, "(111)": 0.0304}}}, "at_0_K": {"Hall_coefficient_1e-10_m3_C": {"r²SCAN": {"equal_mean_free_paths": {"field along a": 1180.0, "field along b": 464.0, "field along c": 1080.0, "mean": 911.0}, "equal_relaxation_times": {"field along a": 937.0, "field along b": 290.0, "field along c": 515.0, "mean": 581.0}}, "PBEsol": {"equal_mean_free_paths": {"field along a": 1240.0, "field along b": 754.0, "field along c": 1320.0, "mean": 1110.0}, "equal_relaxation_times": {"field along a": 879.0, "field along b": 453.0, "field along c": 638.0, "mean": 656.0}}, "LAK": {"equal_mean_free_paths": {"field along a": 1150.0, "field along b": 390.0, "field along c": 1010.0, "mean": 851.0}, "equal_relaxation_times": {"field along a": 923.0, "field along b": 266.0, "field along c": 466.0, "mean": 552.0}}, "HSE06": {"equal_mean_free_paths": {"field along a": 11200.0, "field along b": 2100.0, "field along c": 11100.0, "mean": 8130.0}, "equal_relaxation_times": {"field along a": 8050.0, "field along b": 1540.0, "field along c": 5250.0, "mean": 4950.0}}, "r²SCAN with spin–orbit coupling": {"equal_mean_free_paths": {"field along a": 1210.0, "field along b": 473.0, "field along c": 1110.0, "mean": 931.0}, "equal_relaxation_times": {"field along a": 959.0, "field along b": 299.0, "field along c": 526.0, "mean": 594.0}}}, "largest_change_of_a_component_with_finer_meshes_and_sheets_in_r²SCAN": {"equal_mean_free_paths": {"1e-10_m3_C": 1.8, "percent_of_the_largest_component": 0.2}, "equal_relaxation_times": {"1e-10_m3_C": 1.6, "percent_of_the_largest_component": 0.2}}}, "copper_calculated_likewise": {"Hall_coefficient_at_295_K_1e-10_m3_C": {"with_the_phonons'_scattering": {"r²SCAN": -0.399, "PBEsol": -0.389, "RPBE": -0.477}, "equal_mean_free_paths": {"r²SCAN": -0.357, "PBEsol": -0.358, "LAK": -0.35, "HSE06": -0.375}, "equal_relaxation_times": {"r²SCAN": -0.452, "PBEsol": -0.453, "LAK": -0.444, "HSE06": -0.472}}, "transverse_magnetoresistance_at_100_T_nm_percent": {"r²SCAN": 0.027, "PBEsol": 0.027, "LAK": 0.027, "HSE06": 0.028}}, "structure_in_r²SCAN": {"conventional_cell": {"lengths_A": [5.4244, 11.3659, 12.2003], "angles_deg": [90.0, 90.0, 90.0]}, "primitive_vectors_A": [[2.7122, -5.683, 0.0], [2.7122, 5.683, 0.0], [0.0, 0.0, 12.2003]], "fractional_sites": [["Sr", 0.9518, 0.0482, 0.1422], ["Sr", 0.5482, 0.4518, 0.6422], ["Sr", 0.4518, 0.5482, 0.3578], ["Sr", 0.0482, 0.9518, 0.8578], ["Sr", 0.8561, 0.1439, 0.5589], ["Sr", 0.6439, 0.3561, 0.0589], ["Sr", 0.3561, 0.6439, 0.9411], ["Sr", 0.1439, 0.8561, 0.4411], ["Ge", 0.7603, 0.2397, 0.3205], ["Ge", 0.7397, 0.2603, 0.8205], ["Ge", 0.2603, 0.7397, 0.1795], ["Ge", 0.2397, 0.7603, 0.6795], ["N", 0.9206, 0.0794, 0.3586], ["N", 0.5794, 0.4206, 0.8586], ["N", 0.4206, 0.5794, 0.1414], ["N", 0.0794, 0.9206, 0.6414], ["N", 0.8397, 0.1603, 0.9402], ["N", 0.6603, 0.3397, 0.4402], ["N", 0.3397, 0.6603, 0.5598], ["N", 0.1603, 0.8397, 0.0598]]}, "notes_on_the_results": {"doubts": ["In r²SCAN, PBEsol, LAK, HSE06 and r²SCAN with spin–orbit coupling its Fermi surface is small, so a slight shift of its bands or slight doping could change these values greatly.", "In HSE06 the program found a gap on its coarse mesh, and warned that it may be false.", "The mean Hall coefficient's sign depends on the scattering: r²SCAN's for equal paths is the opposite of that for equal times, and so may be wrong.", "In r²SCAN its bands' parts of the mean Hall coefficient for equal paths nearly cancel, so unequal scattering could change even its sign.", "In r²SCAN its ρλ differs 9.4-fold between directions, so a polycrystal's Hall coefficient can lie far from this mean.", "In r²SCAN, HSE06 and r²SCAN with spin–orbit coupling the Hall tensor's terms change sharply with energy, which our row of energies may not resolve, so at 295 K it may be 10% off or more."]}, "run_times": ["r²SCAN relaxation of the crystal, with a search for lower electronic states, in our DFT code (20 atoms): 407 s on 32 vCPUs (AMD EPYC).", "r²SCAN Fermi sheets at 295 K, with their orbits in a magnetic field, in our DFT code (20 atoms): 110 s on 16 vCPUs (AMD EPYC).", "r²SCAN Fermi sheets at 0 K, with their orbits in a magnetic field, in our DFT code, 2 runs (20 atoms): 78 to 173 s each on 16 vCPUs (Intel Xeon).", "PBEsol Fermi sheets at 295 K, with their orbits in a magnetic field, in our DFT code (20 atoms): 114 s on 16 vCPUs (Intel Xeon).", "PBEsol Fermi sheets at 0 K, with their orbits in a magnetic field, in our DFT code (20 atoms): 47 s on 16 vCPUs (Intel Xeon).", "LAK Fermi sheets at 295 K, with their orbits in a magnetic field, in our DFT code (20 atoms): 186 s on 16 vCPUs (Intel Xeon).", "LAK Fermi sheets at 0 K, with their orbits in a magnetic field, in our DFT code (20 atoms): 170 s on 16 vCPUs (Intel Xeon).", "HSE06 Fermi sheets at 295 K, with their orbits in a magnetic field, in our DFT code (20 atoms): 455 s on 16 vCPUs (AMD EPYC).", "HSE06 Fermi sheets at 0 K, with their orbits in a magnetic field, in our DFT code (20 atoms): 329 s on 16 vCPUs (AMD EPYC).", "r²SCAN with spin–orbit coupling Fermi sheets at 295 K, with their orbits in a magnetic field, in our DFT code (20 atoms): 558 s on 16 vCPUs (AMD EPYC 9755).", "r²SCAN with spin–orbit coupling Fermi sheets at 0 K, with their orbits in a magnetic field, in our DFT code (20 atoms): 207 s on 16 vCPUs (AMD EPYC).", "r²SCAN Fermi sheets at 295 K, for the sum over their triangles, in our DFT code (20 atoms): 156 s on 16 vCPUs (AMD EPYC).", "PBEsol Fermi sheets at 295 K, for the sum over their triangles, in our DFT code (20 atoms): 277 s on 16 vCPUs (Intel Xeon).", "LAK Fermi sheets at 295 K, for the sum over their triangles, in our DFT code (20 atoms): 346 s on 16 vCPUs (Intel Xeon).", "HSE06 Fermi sheets at 295 K, for the sum over their triangles, in our DFT code (20 atoms): 1,314 s on 16 vCPUs (Intel Xeon).", "r²SCAN with spin–orbit coupling Fermi sheets at 295 K, for the sum over their triangles, in our DFT code (20 atoms): 837 s on 16 vCPUs (Intel Xeon).", "r²SCAN Fermi sheets at 0 K, for the sum over their triangles, in our DFT code (20 atoms): 190 s on 16 vCPUs (Intel Xeon)."]}